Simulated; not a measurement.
{"formula": "SrLa3Co8P8", "space_group": "P4/mmm", "property": "orbital make-up of the electronic states", "method": {"name": "r²SCAN, with Löwdin's projections of the states", "program": "our DFT code", "known_error": "In our tests on 61 crystals, our DFT code and VASP agreed within 0.05 eV on a centre and 1 point on a share nine times in ten, but another choice of orbitals often changes a share by 10 to 60% of itself, and typically moves a centre by 0.1 eV, or by 0.3 for an early metal's d and 0.7 for a metal's p."}, "notes": ["Our DFT code projects the states on free atoms' orbitals, made orthogonal by Löwdin's method, and our own script averages over energy, so counts and shares are approximate.", "A shell's centre is the mean energy of the middle 80% of its filled states, over all its element's atoms, and its marks are the means around their 10% and 90% points. Its count includes its share of the bonds, so a formally empty shell has one too.", "Energies are from the Fermi level, and states are counted down to −12 eV, or −17 for La 5d and P 3p. A shell may have gaps between its marks, so its centre is a mean and needn't be a level. Weight in a distant band can pull a mark far out, and the centre too.", "Densities of states are of both spins, and are converged to about 5%, except beside narrow peaks and in dips. Those at the Fermi level are averaged over about 0.1 eV, so beside a steep edge they take in its tail.", "The rest of the states lies in shells that aren't named, such as most elements' outer s, or in no orbital, as between the atoms. Most metals' empty p shells aren't projected on, so their neighbours' counts and shares take in part of that weight.", "The empty d shell of Sr is projected on for the shares, and not for the counts.", "The d shells of Sr and La are wide enough to take in part of the neighbours' states, so their weight in the filled states and at the Fermi level can be too high.", "The f shell of La is empty in the free atom, so its count is mixed in from other states, and its weight in the filled states and at the Fermi level depends much on the projection.", "The remaining notes are on the crystal's structure and ground state.", "r²SCAN puts the magnetic metals Cr, Fe and Co too low in energy beside many of their compounds, so one that has been made can seem unstable, most of all where that element is among its competing phases.", "r²SCAN can give a metal moments that are too large, or that the real one lacks, and can choose the wrong order."], "caution": "The crystal's structure or ground state is in some doubt; see the notes after the results.", "structure": {"cell": {"a": 3.804, "c": 22.229}, "sites": [["Sr", "1a", 0, 0, 0], ["La", "1b", 0, 0, 0.5], ["La", "2h", 0.5, 0.5, 0.2532], ["Co", "4i", 0, 0.5, 0.1278], ["Co", "4i", 0, 0.5, 0.376], ["P", "2g", 0, 0, 0.1772], ["P", "2g", 0, 0, 0.3261], ["P", "2h", 0.5, 0.5, 0.0783], ["P", "2h", 0.5, 0.5, 0.4257]], "relaxed_in": "r²SCAN", "starting_structure": "a guess, made by putting other elements into another crystal's structure, and relaxing or resizing it with learned potentials"}, "values": {"filled_shells": {"La 5d": {"electrons_per_atom": 2.2, "centre_eV": null, "lower_mark_eV": null, "upper_mark_eV": -0.3}, "La 4f": {"electrons_per_atom": 0.2, "centre_eV": -1.92, "lower_mark_eV": -5.7, "upper_mark_eV": -0.2}, "Co 3d": {"electrons_per_atom": 8.0, "centre_eV": -2.3, "lower_mark_eV": -4.7, "upper_mark_eV": -0.7}, "P 3p": {"electrons_per_atom": 3.7, "centre_eV": -4.43, "lower_mark_eV": -6.1, "upper_mark_eV": -1.8}}, "states_at_the_fermi_level_per_eV_per_atom": 0.54, "mean_states_per_eV_per_atom_in_ranges_from_the_fermi_level": {"−1.5 to 0 eV": 0.88, "−0.3 to 0 eV": 0.63, "0 to 0.3 eV": 0.56, "0 to 1.5 eV": 0.59}, "shares_at_the_fermi_level_percent": {"Co 3d": 47, "P 3p": 22, "La 5d": 16, "Sr 4d": 3, "La 4f": 3, "the rest": 8}, "states_at_the_fermi_level_per_eV_per_atom_of_its_element": {"Sr 4d": 0.33, "La 5d": 0.58, "La 4f": 0.11, "Co 3d": 0.64, "P 3p": 0.3}}, "ground_state": {"method": "r²SCAN", "program": "our DFT code", "energy_above_hull_meV_per_atom": 2, "magnetic_order": "ferromagnetic", "kind_of_order_is_decided_in_this_method": false}, "notes_on_the_results": {"notes": ["Part of La 5d lies far down, among the s bands, which pull its lower mark down to −9.3 eV, and can pull its centre too, which comes out at −3.05 eV, so neither is given as a value.", "Within 1.5 eV of the Fermi level the density of states, per eV and atom and averaged over about 0.1 eV, is highest (1.62) at the lower end of that range. Within 1.5 eV of the Fermi level it is lowest (0.40) at +0.50 eV.", "The remaining notes are on the crystal's structure and ground state.", "The magnetic order is undecided, since the lowest states are too close to rank with confidence."]}, "run_times": {"this_property": ["Our DFT code, r²SCAN single point with density of states, 2 runs (20 atoms, 243 k-points, 867-point k-mesh for the density of states, spin-polarised): 79 to 95 s each on 16 vCPUs (AMD EPYC).", "Of these, the runs added for the analysis of the shells (methods run: r²SCAN) used 21 vCPU-minutes.", "Of these, the runs added for the analysis of the Fermi level (methods run: r²SCAN) used 25 vCPU-minutes.", "A calculation may also rest on runs that weren't added for it."]}}